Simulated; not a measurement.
{"formula": "Ag2HgGeTe4", "space_group": "I-4", "property": "surface energy and band edges", "of": {"face": "(1 1 2)", "terminations": ["Te, with Ag2HgGe at 2.61 Å beneath it as cut", "3 Te, with Ag2HgGe at 0.87 Å beneath it as cut"]}, "method": {"name": "r²SCAN+rVV10 on a slab, with HSE06 for the band edges that are marked so", "program": "dft", "known_error": "In our tests on ten faces, ionisation energies were on average 0.4 eV off in HSE06 and 0.8 in r²SCAN, and up to 1.1 and 1.7 too low (MgO), and seven faces' affinities 0.3 and 0.4 eV off on average, and up to 0.9 and 1.2; the surface energy is untested."}, "notes": ["The cut parts a slightly buckled plane of atoms, and a face that ends in the whole plane can have very different values.", "The cut breaks 5.8 Ag–Te (2.75 to 2.79 Å) and 2.9 Hg–Te (2.82 Å) bonds per nm², for the two new faces together.", "The slab's two sides differ, so its energy and stress are their means, and any pair of numbers is in the order of the terminations.", "The slab is bare and stoichiometric. A learned potential (PET-OMat) chose its cut and starting positions, from which r²SCAN+rVV10 relaxed it, with its middle held. A reconstruction may have been missed.", "The remaining notes are on the crystal's structure and ground state.", "r²SCAN+rVV10 puts Cu's and Ag's filled d levels too high, so such a compound's gap is typically 0.6 to 1.1 eV too narrow, and can close.", "With spin–orbit coupling a gap in r²SCAN+rVV10 is usually too narrow, so it needn't be nearer the real one than the gap without."], "caution": "Some of these results are doubtful; see the notes after them.", "values": {"mean_surface_energy_J_per_m2": 0.46, "ionisation_energy_eV": [5.76, 5.23], "electron_affinity_eV": [5.66, 5.13], "ionisation_energy_hse06_eV": [6.04, 5.51], "electron_affinity_hse06_eV": [5.49, 4.96], "mean_tensile_surface_stress_averaged_over_directions_N_per_m": 0.0, "outer_atoms_move_out_from_slab_middle_A": [{"Te": 0.18}, {"Te": {"least": 0.13, "greatest": 0.4}}]}, "structure": {"cell": {"a": 6.38, "c": 12.457}, "sites": [["Ag", "2a", 0, 0, 0], ["Ag", "2c", 0, 0.5, 0.25], ["Hg", "2b", 0, 0, 0.5], ["Ge", "2d", 0, 0.5, 0.75], ["Te", "8g", 0.2333, 0.2568, 0.8696]], "relaxed_in": "r²SCAN+rVV10", "starting_structure": "a calculated one, made by putting other elements into a structure from the Materials Project or the Crystallography Open Database and relaxing it with the learned potential PET-OMat", "slab": {"atoms": 40, "thickness_A": 18.3, "surface_cell": {"a": 7.69, "b": 9.02, "gamma": 90.0}}}, "ground_state": {"method": "r²SCAN+rVV10", "program": "dft", "energy_above_hull_meV_per_atom": 7, "magnetic_order": "none"}, "notes_on_the_results": {"notes": ["The values leave out spin–orbit coupling, which takes the crystal's gap from 0.10 to 0.00 eV, and can move both band edges. If it inverts the bands, the real face may have states that cross the gap.", "Another cut of this face, which the learned potential puts about as low or lower, wasn't calculated to the end or failed a check."]}, "run_times": {"this_property": ["The learned potential PET-OMat, first guess at the structure, which DFT may not use (8 atoms): 10 s on 4 vCPUs (AMD EPYC).", "The learned potential PET-OMat, screening and relaxations of candidate slabs, 5 runs (at most 128 atoms): from 60 s (1 face) to 3.1 min (14 faces) on 16 vCPUs, summing to 8.1 min.", "r²SCAN+rVV10 single point, 36 runs: from 12 s (24 atoms, 6 k-points, cell with vacuum) to 9.8 min (64 atoms, 36 k-points, cell with vacuum) on 16 vCPUs, summing to 68 min.", "r²SCAN+rVV10 single point, 5 runs (8 atoms): from 18 s (128 k-points) to 38 s (160 k-points) on 4 vCPUs (AMD EPYC), summing to 2.6 min.", "r²SCAN+rVV10 relaxation in a fixed cell, 9 runs (cell with vacuum): from 42 s (24 atoms, 9 k-points, 6 steps) to 4.2 min (80 atoms, 6 k-points, 8 steps) on 16 vCPUs (AMD EPYC), summing to 16 min.", "HSE06 single point with band energies, 2 runs (8 atoms, 75 k-points): 34 s (bands at 1 k-point) and 54 s (bands at 3 k-points) on 16 vCPUs (AMD EPYC).", "HSE06 single point (8 atoms, 75 k-points): 57 s on 16 vCPUs (AMD EPYC).", "r²SCAN+rVV10 single point with band energies (8 atoms, 75 k-points, bands at 1 k-point): 12 s on 4 vCPUs (AMD EPYC).", "r²SCAN+rVV10 single point with band energies, 3 runs (cell with vacuum): from 89 s (40 atoms, 16 k-points, bands at 17 k-points) to 4.4 min (80 atoms, 12 k-points, bands at 12 k-points) on 16 vCPUs (AMD EPYC), summing to 7.7 min.", "HSE06 single point, 2 runs (24 atoms, cell with vacuum): 2.0 min (6 k-points) and 2.6 min (9 k-points) on 16 vCPUs (AMD EPYC).", "Together these used 29 vCPU-hours.", "These runs were for 9 cuts of its faces together."]}}